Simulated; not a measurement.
{"material": "amorphous SiO₂/largely crystalline HfO₂ with an oxide layer of 75% Be and 25% Ta", "family": "dipole layers between amorphous silica and largely crystalline hafnia", "design": {"dopant": "Be", "codopant": "Ta", "share": 25}, "added_cations_1e14_per_cm2": {"Be": 5.44, "Ta": 1.81}, "method": "Learned potentials made this structure. NEP89 quenched the two films, and PET-MAD relaxed them, and then, with every mass set to 25 u, melted the middle of the stack at 5000 K, held it at 3200 K for 4.5 ps, cooled it to 1400 K in 9 ps and then to 100 K, and relaxed it. r²SCAN at 500 eV (PAW, Γ point, dipole correction) then relaxed it for up to 12 steps, towards 0.12 eV/Å. Atoms tagged 0 stayed where the potentials put them, and those tagged 2 moved as one body. The undoped stacks' and crystalline oxides' values were calculated beforehand in the DFT code, with the same PAW files. A threshold shift is the vacuum step of a blank, which is the same stack with a layer of HfO₂, less this stack's.", "check_against_measurements": "This method missed its check: for six elements, differences between mean shifts were 0.32 V off, where 0.25 was allowed and predicting no change gives 0.44. That supports a large change's direction, and not its size. The other quantities are unchecked. No measured shift was compared for Be.", "limits": "There is no silicon channel, gate metal or fixed charge, and the layer was put at the interface by hand. The potentials have no explicit long-range electrostatics. PET-MAD's energies favour large dipoles more than r²SCAN's do, so it probably exaggerates differences between layers. The slab's free faces can set its gap. The melt's height is fixed by an assumed volume for each oxide, which the added thickness mostly repeats.", "note": "This is one small glass. Its step scatters from glass to glass by 0.6 to 1.2 V, depending on the layer, so only the mean of many is a prediction. A state's shares are as the DFT code divides it among the atoms, and another division would give other shares.", "zero_of_the_shifts": "The blank only adds HfO₂ to HfO₂, which should shift nothing, yet its vacuum step lies 0.26 ± 0.05 V from that of the stack with no layer, for an unknown cause. So the zero of these shifts is unsure by about that much, and those from the blank were mostly more negative than the measured ones.", "threshold_shift_of_all_cells_V": {"mean": 0.172, "standard_error": 0.075, "cells": 128, "mean_from_the_stack_with_no_layer": 0.437}, "r2SCAN": {"vacuum_step_hafnia_less_silica_eV": -0.977, "slab_gap_eV": 4.081, "highest_filled_state_shares": {"Si": 0.0, "O": 0.95, "Hf": 0.05, "Be": 0.0, "Ta": 0.0}, "lowest_empty_state_shares": {"Si": 0.01, "O": 0.36, "Hf": 0.28, "Be": 0.01, "Ta": 0.34}, "threshold_shift_V": -0.567, "largest_force_left_eV_per_angstrom": 0.102, "dopants": {"Be": {"effective_coordination_number": 3.08, "oxygen_bond_angstrom": 1.576, "share_of_its_oxygens_on_Si": 0.5, "share_of_its_oxygens_on_Hf": 0.62}, "Ta": {"effective_coordination_number": 4.52, "oxygen_bond_angstrom": 1.916, "share_of_its_oxygens_on_Si": 0.3, "share_of_its_oxygens_on_Hf": 0.8}}, "Si_O_Si_bridges": 42, "oxygens_on_one_Si": 12, "O_O_bonds": 0}, "structure_from_the_learned_potentials": {"cell_angstrom": [10.5, 10.5, 28.0], "elements": "Si O Si Si Si O O O O Si O O Si O O O O O Si O O Si O O Si Si O Si O Si O O O O Si O O Si O Si O O O Si Si O Si Si Si O Si O O O Si O O O O O O O O Si O O O O O Si O O Hf O Hf O O O O O O Hf O O O Hf Hf O Hf O O Hf Hf Hf O O Hf O Hf O O Hf Hf Hf O Hf O O O Hf O O Hf Hf Hf O O O O O O Hf O O Hf O O O O O O O O O O Hf O O Hf Hf O O O O O O Be O Be O Ta Be O Be O O O O Ta Be O O Be", "tags": "0000100111000100000111001101100111011011100001101100001110011011110010002212121222122121222221112111211221222211221221211221112222211111121111111111111111111111111", "positions_angstrom": [[8.664, 9.329, 6.182], [10.185, 8.838, 6.121], [7.684, 6.596, 6.035], [7.259, 2.282, 8.461], [7.821, 8.42, 11.562], [2.057, 10.131, 6.103], [5.978, 1.662, 7.668], [2.446, 5.473, 11.366], [4.533, 6.086, 12.83], [2.804, 2.393, 8.971], [9.453, 3.037, 5.189], [3.985, 9.291, 7.579], [4.941, 5.082, 6.209], [9.546, 1.776, 11.695], [10.035, 4.465, 7.438], [1.264, 8.725, 8.167], [8.048, 9.364, 7.702], [1.68, 3.224, 8.235], [7.469, 8.053, 8.502], [5.037, 7.297, 17.276], [3.31, 7.526, 9.338], [4.559, 7.755, 15.773], [6.226, 5.941, 5.692], [8.746, 0.332, 5.572], [5.263, 4.344, 9.11], [3.966, 5.048, 11.704], [8.416, 2.32, 7.346], [8.181, 1.083, 11.254], [4.201, 3.138, 9.173], [5.539, 1.998, 6.122], [4.389, 0.881, 5.851], [10.432, 5.567, 12.313], [8.288, 9.971, 11.471], [7.741, 1.406, 9.722], [3.386, 0.126, 6.893], [2.227, 2.09, 10.433], [0.415, 4.8, 9.873], [2.026, 5.938, 6.056], [2.124, 9.465, 10.617], [3.533, 9.73, 11.377], [6.765, 3.745, 9.003], [6.88, 1.986, 5.199], [7.811, 8.13, 5.434], [4.512, 8.522, 8.88], [0.859, 4.606, 8.352], [6.977, 1.582, 12.253], [2.745, 2.24, 11.928], [1.22, 8.806, 6.546], [0.901, 5.792, 11.041], [5.007, 5.183, 10.469], [9.922, 4.499, 5.809], [8.8, 5.603, 5.413], [1.813, 5.718, 7.657], [5.887, 7.891, 8.361], [9.637, 6.473, 13.42], [1.473, 2.445, 12.884], [1.223, 9.841, 14.174], [4.932, 5.23, 7.812], [3.539, 5.602, 5.59], [0.822, 7.273, 10.39], [3.323, 0.686, 12.22], [0.9, 5.006, 5.292], [3.809, 8.827, 12.721], [1.837, 8.228, 9.586], [7.963, 7.902, 10.019], [8.86, 7.633, 12.578], [4.967, 3.49, 5.898], [1.839, 7.519, 5.803], [0.324, 7.25, 14.315], [8.409, 1.913, 5.775], [7.998, 6.759, 7.65], [3.024, 1.074, 8.136], [6.244, 5.266, 21.286], [7.355, 3.516, 20.995], [4.656, 0.058, 18.656], [10.077, 0.014, 20.798], [5.617, 4.606, 14.716], [7.686, 1.767, 22.809], [8.438, 0.296, 18.47], [4.877, 1.764, 22.761], [10.076, 3.509, 20.793], [3.579, 0.013, 22.384], [3.829, 3.449, 12.162], [2.107, 0.013, 20.992], [7.357, 0.018, 20.996], [1.478, 6.244, 15.675], [0.992, 1.763, 21.275], [7.625, 2.197, 15.41], [0.994, 8.764, 21.277], [2.435, 8.764, 22.807], [2.434, 1.766, 22.8], [8.831, 3.514, 22.382], [0.994, 5.262, 21.276], [10.385, 3.496, 18.48], [0.602, 1.702, 19.041], [7.891, 9.976, 14.385], [6.244, 8.768, 21.284], [0.57, 5.271, 19.177], [1.392, 2.857, 15.084], [3.576, 5.056, 18.745], [4.828, 0.016, 20.801], [3.588, 7.067, 18.838], [7.101, 4.288, 15.823], [8.831, 0.016, 22.384], [7.688, 5.265, 22.811], [4.604, 3.402, 18.706], [10.129, 1.764, 22.754], [4.878, 5.265, 22.76], [2.106, 7.014, 20.993], [6.241, 1.767, 21.285], [8.628, 7.508, 18.53], [4.913, 0.365, 14.225], [3.58, 7.013, 22.386], [3.577, 3.514, 22.384], [10.307, 10.442, 18.426], [10.074, 7.012, 20.794], [4.878, 8.763, 22.757], [3.435, 9.039, 18.777], [2.434, 5.263, 22.806], [1.953, 4.663, 14.643], [6.089, 1.785, 19.226], [8.834, 7.014, 22.385], [7.688, 8.77, 22.811], [2.698, 1.357, 15.224], [7.251, 1.588, 17.616], [10.182, 6.124, 16.657], [4.826, 7.014, 20.801], [10.129, 5.262, 22.75], [4.826, 3.514, 20.802], [2.106, 3.515, 20.989], [10.13, 8.759, 22.753], [10.029, 2.55, 14.324], [0.737, 8.826, 19.269], [3.646, 6.52, 15.222], [3.592, 1.743, 18.475], [9.976, 9.405, 15.194], [5.948, 3.4, 17.182], [7.356, 7.017, 21.001], [6.689, 0.965, 14.054], [0.076, 7.111, 18.451], [2.045, 6.929, 17.527], [8.501, 7.986, 15.494], [5.778, 7.983, 14.717], [8.738, 5.587, 14.471], [5.87, 0.275, 17.051], [6.36, 8.181, 12.133], [7.276, 8.56, 14.797], [6.292, 5.477, 19.178], [8.786, 6.5, 15.892], [4.66, 9.55, 10.199], [3.081, 10.255, 14.368], [10.392, 2.26, 12.8], [1.01, 3.476, 16.886], [9.21, 1.887, 15.418], [3.536, 9.029, 15.745], [8.658, 3.239, 17.553], [6.148, 8.65, 19.15], [7.414, 6.046, 16.714], [6.87, 7.042, 18.369], [4.532, 5.559, 14.306], [0.097, 8.908, 16.955], [9.854, 0.725, 16.18], [5.117, 7.763, 12.877]]}, "structure_after_r2SCAN": {"cell_angstrom": [10.5, 10.5, 28.0], "elements": "Si O Si Si Si O O O O Si O O Si O O O O O Si O O Si O O Si Si O Si O Si O O O O Si O O Si O Si O O O Si Si O Si Si Si O Si O O O Si O O O O O O O O Si O O O O O Si O O Hf O Hf O O O O O O Hf O O O Hf Hf O Hf O O Hf Hf Hf O O Hf O Hf O O Hf Hf Hf O Hf O O O Hf O O Hf Hf Hf O O O O O O Hf O O Hf O O O O O O O O O O Hf O O Hf Hf O O O O O O Be O Be O Ta Be O Be O O O O Ta Be O O Be", "tags": "0000100111000100000111001101100111011011100001101100001110011011110010002212121222122121222221112111211221222211221221211221112222211111121111111111111111111111111", "positions_angstrom": [[8.664, 9.329, 6.182], [10.185, 8.838, 6.121], [7.684, 6.596, 6.035], [7.259, 2.282, 8.461], [7.876, 8.454, 11.528], [2.057, 10.131, 6.103], [5.978, 1.662, 7.668], [2.496, 5.469, 11.336], [4.583, 6.125, 12.806], [2.82, 2.404, 8.958], [9.453, 3.037, 5.189], [3.985, 9.291, 7.579], [4.941, 5.082, 6.209], [9.646, 1.785, 11.683], [10.035, 4.465, 7.438], [1.264, 8.725, 8.167], [8.048, 9.364, 7.702], [1.68, 3.224, 8.235], [7.469, 8.053, 8.502], [5.198, 7.389, 17.218], [3.312, 7.535, 9.348], [4.687, 7.848, 15.734], [6.226, 5.941, 5.692], [8.746, 0.332, 5.572], [5.279, 4.349, 9.103], [4.022, 5.077, 11.693], [8.416, 2.32, 7.346], [8.272, 1.103, 11.242], [4.219, 3.143, 9.158], [5.539, 1.998, 6.122], [4.389, 0.881, 5.851], [10.502, 5.596, 12.319], [8.381, 9.987, 11.408], [7.779, 1.436, 9.724], [3.386, 0.126, 6.893], [2.266, 2.106, 10.424], [0.434, 4.827, 9.873], [2.026, 5.938, 6.056], [2.149, 9.496, 10.616], [3.566, 9.754, 11.368], [6.779, 3.752, 8.985], [6.88, 1.986, 5.199], [7.811, 8.13, 5.434], [4.512, 8.522, 8.88], [0.859, 4.606, 8.352], [7.092, 1.599, 12.265], [2.815, 2.277, 11.902], [1.22, 8.806, 6.546], [0.951, 5.809, 11.036], [5.051, 5.205, 10.45], [9.922, 4.499, 5.809], [8.8, 5.603, 5.413], [1.813, 5.718, 7.657], [5.887, 7.891, 8.361], [9.709, 6.531, 13.395], [1.55, 2.528, 12.848], [1.336, 9.922, 14.17], [4.932, 5.23, 7.812], [3.539, 5.602, 5.59], [0.85, 7.297, 10.41], [3.376, 0.721, 12.2], [0.9, 5.006, 5.292], [3.862, 8.862, 12.71], [1.847, 8.255, 9.593], [7.994, 7.895, 10.002], [8.898, 7.653, 12.543], [4.967, 3.49, 5.898], [1.839, 7.519, 5.803], [0.393, 7.352, 14.253], [8.409, 1.913, 5.775], [7.998, 6.759, 7.65], [3.024, 1.074, 8.136], [6.413, 5.348, 21.226], [7.525, 3.598, 20.936], [4.845, 0.145, 18.587], [10.246, 0.096, 20.738], [5.716, 4.706, 14.702], [7.855, 1.849, 22.75], [8.594, 0.358, 18.45], [5.046, 1.845, 22.702], [10.245, 3.591, 20.734], [3.749, 0.095, 22.325], [3.91, 3.472, 12.14], [2.277, 0.094, 20.933], [7.526, 0.1, 20.936], [1.605, 6.402, 15.616], [1.161, 1.845, 21.215], [7.768, 2.275, 15.37], [1.163, 8.845, 21.218], [2.605, 8.846, 22.748], [2.604, 1.848, 22.741], [9.001, 3.595, 22.323], [1.163, 5.344, 21.216], [10.548, 3.568, 18.444], [0.764, 1.773, 18.998], [7.993, 10.011, 14.31], [6.414, 8.849, 21.224], [0.743, 5.349, 19.117], [1.526, 2.97, 15.024], [3.767, 5.146, 18.646], [4.997, 0.098, 20.742], [3.732, 7.158, 18.797], [7.241, 4.367, 15.743], [9.0, 0.098, 22.325], [7.857, 5.346, 22.752], [4.792, 3.488, 18.64], [10.299, 1.846, 22.694], [5.047, 5.347, 22.701], [2.275, 7.095, 20.934], [6.411, 1.848, 21.225], [8.781, 7.572, 18.478], [5.036, 0.379, 14.144], [3.749, 7.094, 22.326], [3.747, 3.595, 22.325], [10.461, 10.523, 18.372], [10.244, 7.094, 20.734], [5.047, 8.845, 22.698], [3.616, 9.131, 18.714], [2.604, 5.345, 22.747], [2.05, 4.799, 14.616], [6.275, 1.857, 19.166], [9.003, 7.096, 22.326], [7.857, 8.852, 22.752], [2.857, 1.48, 15.134], [7.444, 1.665, 17.564], [10.329, 6.194, 16.602], [4.996, 7.096, 20.741], [10.299, 5.343, 22.691], [4.996, 3.596, 20.742], [2.276, 3.597, 20.93], [10.299, 8.841, 22.694], [10.143, 2.647, 14.299], [0.898, 8.908, 19.205], [3.765, 6.623, 15.19], [3.784, 1.824, 18.404], [10.072, 9.466, 15.155], [6.125, 3.468, 17.128], [7.525, 7.099, 20.941], [6.801, 1.014, 14.071], [0.229, 7.19, 18.405], [2.192, 7.031, 17.486], [8.593, 8.035, 15.47], [5.882, 8.04, 14.642], [8.837, 5.639, 14.46], [6.064, 0.365, 16.963], [6.411, 8.254, 12.094], [7.39, 8.599, 14.733], [6.46, 5.535, 19.126], [8.91, 6.556, 15.878], [4.677, 9.568, 10.179], [3.194, 10.34, 14.333], [10.48, 2.324, 12.784], [1.152, 3.476, 16.842], [9.344, 1.983, 15.396], [3.666, 9.122, 15.722], [8.836, 3.301, 17.511], [6.309, 8.73, 19.086], [7.558, 6.087, 16.695], [7.022, 7.11, 18.321], [4.61, 5.628, 14.283], [0.227, 8.961, 16.89], [9.942, 0.783, 16.136], [5.195, 7.844, 12.884]]}, "run_times": ["melt and quench of 2 cells with the learned potential PET-MAD, 64 runs (163 atoms): 3,108 to 7,064 s each on 4 vCPUs (AMD EPYC).", "r²SCAN relaxation, 128 runs (163 atoms): 104 to 1,560 s each on 16 vCPUs (AMD EPYC, Intel Xeon).", "HSE06 single point, 4 runs (163 atoms): 369 to 661 s each on 16 vCPUs (AMD EPYC, Intel Xeon)."]}